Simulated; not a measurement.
{"property": "capture of carriers at a defect's level", "host": "zinc-blende ZnTe", "formula": "ZnTe", "space_group": "F-43m", "defect": "Cr on a site of Zn", "symbol": "Cr_Zn", "level": "(0/-1)", "series": ["Capture at the levels of Cr_Zn in zinc-blende ZnTe", "Capture at the (0/-1) level of Cr_Zn in zinc-blende ZnTe, alone and with a neighbouring defect", "Capture at the (0/-1) level of defects on a site of Zn in zinc-blende ZnTe", "Capture at the (0/-1) level of Cr on a cation's site, in several hosts"], "method": "Every value is calculated by DFT, and not measured, in our plane-wave PAW DFT code. Each is under its method's name: the screened hybrid HSE06; DD-r²SCAN, which is r²SCAN with a share of 1/ε∞ = 0.127 of unscreened exact exchange; the middle-range hybrid HISS; or plain r²SCAN, whose gap is too narrow. The cell has 216 sites, on r²SCAN's lattice, with one mean-value k-point and smooth cutoffs centred on 390 eV (HSE06 and HISS) and 540 eV (DD-r²SCAN and r²SCAN). The defect's runs and the band edges take large frozen cores for Te. Each charge's start came from a search of many sites, shapes and spins in r²SCAN and HSE06. HSE06 relaxed those starts. To find two states that a downhill path joins, one charge's structure is then given the other charge and relaxed. Each method relaxed both states at those spins, and followed each along the line through the minima, with closed shells kept unpolarised. Lower electronic states were searched for at both minima's structures, and not at the other points. The points take a looser SCF tolerance than the default, which moved a test's energy by under 0.2 meV. Where the carrier leaves its orbital on the defect, the difference of the two curves is extended as a straight line. Levels have Kumagai and Oba's correction (Phys. Rev. B 89, 195205), and count from that method's own band edges. The ions beyond the cell are added, as a second vibration that a point charge displaces, to the relaxation energies, Huang–Rhys factors, light, barriers and cross-sections. Cross-sections follow Alkauskas, Yan and Van de Walle (Phys. Rev. B 90, 075202), on each method's anharmonic curves. All take HSE06's electron–phonon coupling with the bands within 26 meV of the edge, uncorrected for the cell's charge, and a point charge's Sommerfeld factor at HSE06's harmonic mean mass. That analysis is by our own code. There is no spin–orbit coupling, dispersion term, vibrational entropy or narrowing of the gap by vibrations.", "lab_check": {"result": "This kind missed most of the marks that were set before it was compared with measurements. Only its levels passed. The figures are HSE06's, mostly for Si, Ge and GaN, and no gate oxide or silicon nitride was checked.", "levels": "Passed in HSE06 and DD-r²SCAN, and missed in the other two. 55 of 57 were found, and missed by 0.13 eV on average (10% of the gap), and by up to 0.67. DD-r²SCAN's missed by 0.13, HISS's by 0.18 and r²SCAN's by 0.28. Differences within a host missed by 0.14 eV, which is 90% of their mean size, though those over 0.2 eV had the right sign in 93% of pairs. The only three in oxides (Ga₂O₃ and ZnO) were all about 0.4 eV too shallow (34 to 71% of their depth). HSE06's gaps of GaN and AlN are 8% too narrow, and the other hybrids' 5 to 16% too wide. Oxides' gaps may be further off.", "relaxation_energies": "Missed. 20 were too large by 0.17 eV on average (53% of the measured mean), as an offset and not a factor, and the other hybrids' were larger still. In GaN about 0.07 eV of that comes from how the measured ones are defined. Changes within a host were good to 28%, and those over 0.1 eV had the right sign in 96% of pairs. Ten phonon energies were 37% too low, largely as they leave out the ions beyond the cell.", "light": "Missed. All 16 energies were too low, by 0.45 eV on average (17%; DD-r²SCAN's missed by 12% and HISS's by 11%) and by up to 1.3 in ZnO, though changes over 0.2 eV within a host all had the right sign. Ten widths in GaN were within 11% on average, but their order was unreliable.", "cross_sections": "Missed badly. 30 of 44 got a value. The 16 that release under three times their relaxation energy were off by a median factor of 10, and by up to 10⁵. The other 14 were off by a median factor of about 6,000, and by up to 10¹⁰ or more, nearly all too low, as were all 7 at attractive centres.", "barriers": "Missed. The cross-sections' own had a value for only 11, which missed by 0.02 eV on average, or as much as their size. Of the 16 classical barriers on the curves, 8 were under 0.1 eV, and the rest were 0.12 to 2.3 eV. So a high barrier or a small cross-section here doesn't show that the real capture is slow."}, "known_error": "A random sample, of 69 levels of 25 defects, was repeated in HSE06 in a cell about twice as large, at one k-point. In gaps over 2 eV the levels moved by 0.3% of the gap on average, the relaxation energies by 1.5% of their mean and the barriers by 5% of theirs. In narrower gaps those were 1.3%, 7% and 27%, the last mostly in a few cases. Cross-sections typically moved under twofold, but at worst by over 10⁵ (in Ge). By the later, fuller set of those repeats, about one in nine distances between the minima, and one in seven Huang–Rhys factors, moved by 10% or more. Searching 26 crossings in all coordinates changed their barriers by about 20% of their mean, and lowered 5 by over 0.1 eV. In a small cell, VASP's HSE06 repeated 172 sums of the two relaxation energies to 0.3% of their mean in the wider gaps, and to 0.5% in the narrower. In one more it ended in another electronic state, and was 55% higher. A barrier that rests on an extended curve is rough. Searching 47 defects again, with three times the random moves, found a state that was over 0.1 eV lower at 5 of their 154 stable charges (3%), all in oxides.", "definitions": "Q is the mass-weighted distance along the straight line from the higher charge's minimum (x = 0) to the lower's (x = 1). A charge's relaxation energy is its energy at the other's structure above its own minimum. Its phonon energy is from the cell's curvature along Q about that minimum, and its Huang–Rhys factor counts the phonons in its relaxation. A barrier on the curves is the least classical energy at which the two states meet, with the carrier at its band's edge. Tunnelling or a crossing off the line can make a real activation energy far lower, and a repulsive centre's field adds to it. Marcus's is (released − λ)²/4λ, for the mean relaxation energy λ, where the two are within twofold. A capture is inverted if it releases more than the final charge's relaxation energy. Light's energies are vertical ones, between the level and that band's edge. They're given where they lie in the gap and both charges keep the carrier on the defect, and don't show that it glows. A width is at half height, for a Gaussian. It takes one vibration along the line for all those in the cell, and so is narrower than they would give wherever soft and stiff ones both take part. A cross-section is for direct capture by many phonons alone, into one final structure, and is the coefficient over √(3kT/m), with the density-of-states mass. It leaves out capture through excited or hydrogen-like states, other vibrations, Auger capture and light, so a real one can be far larger. The carrier is taken to be in its band, though many oxides trap holes by themselves. A host's atom between the sites, with an empty site beside it, has sometimes just swung aside by about 1 Å, with its bonds whole. A small v is a vacancy.", "notes_with_values_in_HSE06_unless_they_name_another_method": ["Some of these results are doubtful; see the notes after them."], "band_gap_eV": {"HSE06": 2.24, "DD-r²SCAN": 2.49, "HISS": 2.63, "r²SCAN": 1.8}, "level_above_valence_band_eV": {"HSE06": 1.28, "DD-r²SCAN": 1.34, "HISS": 1.48, "r²SCAN": 0.99}, "distance_between_the_minima_u½Å": {"HSE06": 3.56, "DD-r²SCAN": 3.3, "HISS": 3.06, "r²SCAN": 3.23}, "longest_move_of_an_atom_Å": {"HSE06": 0.11, "DD-r²SCAN": 0.1, "HISS": 0.1, "r²SCAN": 0.1}, "part_of_each_relaxation_energy_from_ions_beyond_the_cell_eV": 0.04, "states": [{"charge": 0, "net_spin_μB": 4, "structure_in_HSE06": "One Cr lies on a 4-fold site of Zn, with 4 Te at 2.71 to 2.72 Å.", "relaxation_energy_eV": {"HSE06": 0.15, "DD-r²SCAN": 0.14, "HISS": 0.15, "r²SCAN": 0.13}, "phonon_energy_meV": {"HSE06": 9, "DD-r²SCAN": 9, "HISS": 10, "r²SCAN": 9}, "Huang_Rhys_factor": {"HSE06": 15.0, "DD-r²SCAN": 13.0, "HISS": 13.0, "r²SCAN": 12.0}}, {"charge": -1, "net_spin_μB": 5, "structure_in_HSE06": "One Cr lies on a 4-fold site of Zn, with 4 Te at 2.72 Å.", "relaxation_energy_eV": {"HSE06": 0.16, "DD-r²SCAN": 0.16, "HISS": 0.16, "r²SCAN": 0.14}, "phonon_energy_meV": {"HSE06": 9, "DD-r²SCAN": 10, "HISS": 11, "r²SCAN": 9}, "Huang_Rhys_factor": {"HSE06": 15.0, "DD-r²SCAN": 14.0, "HISS": 13.0, "r²SCAN": 13.0}}], "electron_capture": {"reaction": "Cr_Zn(0) + e⁻ → Cr_Zn(-1)", "centre": "neutral", "energy_released_eV": {"HSE06": 0.96, "DD-r²SCAN": 1.15, "HISS": 1.15, "r²SCAN": 0.81}, "Marcus's_barrier_eV": {"HSE06": 1.02, "DD-r²SCAN": 1.66, "HISS": 1.57, "r²SCAN": 0.84}, "emitted_light_eV": {"HSE06": 0.8, "DD-r²SCAN": 0.99, "HISS": 0.99, "r²SCAN": 0.67}, "its_width_at_0_K_eV": {"HSE06": 0.11, "DD-r²SCAN": 0.11, "HISS": 0.11, "r²SCAN": 0.1}, "absorbed_light_that_frees_the_carrier_eV": {"HSE06": 1.12, "DD-r²SCAN": 1.29, "HISS": 1.3, "r²SCAN": 0.94}, "doubts_on_the_cross_section": "In HSE06 the capture releases over three times its relaxation energy, where one vibration gives far too little, and other routes usually take over. The coupling along the line is very weak, as it is where symmetry forbids it, so other vibrations, or a band just past the edge, may carry the capture.", "direct_multiphonon_cross_section_at_300_K_cm²": {"HSE06": "under 1e-24", "DD-r²SCAN": "under 1e-24", "HISS": "under 1e-24", "r²SCAN": "under 1e-24"}, "in_HSE06": {"coupling_eV_per_u½Å": 0.0003, "coupling_taken_at": "Cr_Zn(0)", "Sommerfeld_factor_at_300_K": 1.0}}, "hole_capture": {"reaction": "Cr_Zn(-1) + h⁺ → Cr_Zn(0)", "centre": "attractive", "energy_released_eV": {"HSE06": 1.28, "DD-r²SCAN": 1.34, "HISS": 1.48, "r²SCAN": 0.99}, "barrier_rests_on_an_extended_curve_in": "HSE06, DD-r²SCAN, HISS and r²SCAN", "barrier_on_the_curves_eV": {"DD-r²SCAN": "over 2.5", "HISS": "over 2.5"}, "Marcus's_barrier_eV": {"HSE06": 1.97, "DD-r²SCAN": 2.34, "HISS": "over 2.5", "r²SCAN": 1.34}, "emitted_light_eV": {"HSE06": 1.12, "DD-r²SCAN": 1.2, "HISS": 1.33, "r²SCAN": 0.86}, "its_width_at_0_K_eV": {"DD-r²SCAN": 0.09, "r²SCAN": 0.09}, "absorbed_light_that_frees_the_carrier_eV": {"HSE06": 1.44, "DD-r²SCAN": 1.5, "HISS": 1.64, "r²SCAN": 1.13}, "doubts_on_the_cross_section": "In HSE06 the capture releases over three times its relaxation energy, where one vibration gives far too little, and other routes usually take over. An attractive centre often captures much faster through its hydrogen-like states.", "direct_multiphonon_cross_section_at_300_K_cm²": {"HSE06": "under 1e-24", "DD-r²SCAN": "under 1e-24", "HISS": "under 1e-24", "r²SCAN": "under 1e-24"}, "in_HSE06": {"coupling_eV_per_u½Å": 0.0047, "coupling_taken_at": "Cr_Zn(0)", "Sommerfeld_factor_at_300_K": 7.5}}, "agreement_between_methods": {"the_level_lies": {"in the gap's upper half": "HSE06, DD-r²SCAN, HISS and r²SCAN"}, "the_lower_barrier_on_the_curves_is": {"the electron's": "HSE06, DD-r²SCAN, HISS and r²SCAN"}, "the_electron's_capture_is": {"inverted": "HSE06, DD-r²SCAN, HISS and r²SCAN"}, "the_hole's_capture_is": {"inverted": "HSE06, DD-r²SCAN, HISS and r²SCAN"}, "range_of_λ_among_the_hybrids_as_percent_of_its_mean": 5}, "atoms_in_HSE06": {"orbital_that_takes_the_carrier": "By Löwdin's projections at x = 0.5 and one k-point, which can make like atoms differ, it has 68% on Cr1 (mostly d), 7% on Te1 (mostly p), 5% on Te3 (mostly p) and 5% on Te2 (mostly p), and 1% on the half of the atoms that is furthest from the defect.", "bonds_and_near_distances_that_change_most_Å_from_0_to_-1": ["Zn3–Te1 2.654 → 2.605", "Zn4–Te1 2.653 → 2.606", "Zn1–Te3 2.653 → 2.606", "Zn2–Te2 2.653 → 2.606", "Zn5–Te2 2.649 → 2.605", "Zn6–Te3 2.649 → 2.606"], "columns": "atom | place at x = 0, in Å from the defect's middle | move to x = 1, in Å | moments at x = 0 and 1, in μB | Bader charges likewise", "nearest_atoms": ["Cr1 | 0.00 0.00 0.00 | 0.00 0.00 0.00 | 3.81 4.37 | 0.98 0.65", "Te1 | 1.60 -1.60 -1.49 | -0.03 0.03 -0.09 | 0.02 0.09 | -0.72 -0.71", "Te2 | 1.61 1.60 1.49 | -0.04 -0.03 0.08 | 0.03 0.09 | -0.73 -0.72", "Te3 | -1.60 -1.61 1.49 | 0.03 0.04 0.08 | 0.03 0.09 | -0.73 -0.72", "Te4 | -1.60 1.60 -1.50 | 0.03 -0.03 -0.07 | 0.03 0.09 | -0.74 -0.72", "Zn1 | -3.06 -0.01 3.02 | 0.00 -0.02 0.03 | 0.00 0.01 | 0.64 0.64", "Zn2 | 0.01 3.06 3.02 | 0.02 0.00 0.03 | 0.00 0.01 | 0.64 0.64", "Zn3 | 3.06 -0.01 -3.03 | 0.00 -0.02 -0.03 | 0.01 0.01 | 0.64 0.64", "Zn4 | 0.01 -3.06 -3.03 | 0.02 0.00 -0.03 | 0.01 0.01 | 0.64 0.64", "Zn5 | 3.07 0.01 3.03 | -0.01 0.02 0.03 | 0.01 0.01 | 0.64 0.64", "Zn6 | -0.01 -3.07 3.03 | -0.02 0.01 0.03 | 0.01 0.01 | 0.64 0.64", "Zn7 | 3.12 3.12 -0.03 | -0.07 -0.07 0.06 | 0.01 0.01 | 0.64 0.64", "Zn8 | -3.12 -3.12 -0.03 | 0.07 0.07 0.06 | 0.01 0.01 | 0.64 0.64", "Zn9 | 3.12 -3.12 0.02 | -0.07 0.07 -0.06 | 0.01 0.01 | 0.64 0.64"]}, "curves_in_HSE06": {"columns": "x | Q in u½Å | the cell's energy in eV above its own minimum, of Cr_Zn(0) | of Cr_Zn(-1). Brackets mark a point that the curve leaves out, as one charge's electrons are changing their state there or before it, and a dash one that wasn't obtained.", "points": ["-4.83 | -17.19 | 2.587 | 3.855", "-3.49 | -12.42 | 1.389 | 2.369", "-2.25 | -7.99 | 0.591 | 1.277", "-1.07 | -3.79 | 0.137 | 0.530", "0.00 | 0.00 | 0.000 | 0.127", "0.25 | 0.89 | 0.007 | 0.072", "0.50 | 1.78 | 0.030 | 0.032", "0.75 | 2.67 | 0.068 | 0.008", "1.00 | 3.56 | (0.119) | 0.000", "2.04 | 7.26 | (0.387) | 0.144", "3.12 | 11.10 | – | 0.606", "4.21 | 14.97 | – | 1.404", "5.34 | 19.01 | – | 2.602"]}, "host_crystal": {"primitive_cell_Å": ["3.0570 -3.0570 0.0000", "-3.0570 0.0000 -3.0570", "3.0570 3.0570 0.0000"], "supercell_matrix": [[-3, -6, -3], [-3, 0, 3], [-3, 0, -3]], "nearest_image_Å": 18.3, "means_over_directions_in_r²SCAN": {"optical_permittivity": 7.84, "static_permittivity": 10.5, "mean_longitudinal_optical_phonon_meV": 25}, "masses_of_one_band_and_valley_in_HSE06": {"electron": {"density_of_states": 0.12, "harmonic_mean": 0.12}, "hole": {"density_of_states": 0.73, "harmonic_mean": 0.23}}}, "notes_on_the_results": {"notes_with_values_in_HSE06_unless_they_name_another_method": ["In HSE06 and HISS the carrier changes its orbital on the defect between the minima. The curves keep to one orbital, so barriers beyond that change are less sure."]}, "run_times": ["HSE06 relaxation and search for lower electronic states in our DFT code, 3 runs (216 atoms): 60 to 121 s each on one H100.", "HSE06 in our DFT code: both charges' relaxations, the points of both curves, and the searches for lower electronic states (216 atoms): 875 s on one H100.", "HSE06 relaxation of the perfect supercell, and band edges in the primitive cell, in our DFT code (216 atoms): 14 s on one H100.", "HSE06 electron–phonon couplings with the band edges in our DFT code (216 atoms): 589 s on one H100.", "DD-r²SCAN in our DFT code: both charges' relaxations, the points of both curves, and the searches for lower electronic states (216 atoms): 1,555 s on one H100.", "DD-r²SCAN relaxation of the perfect supercell, and band edges in the primitive cell, in our DFT code (216 atoms): 34 s on one H100.", "HISS in our DFT code: both charges' relaxations, the points of both curves, and the searches for lower electronic states (216 atoms): 994 s on one H100.", "HISS relaxation of the perfect supercell, and band edges in the primitive cell, in our DFT code (216 atoms): 25 s on one H100.", "r²SCAN in our DFT code: both charges' relaxations, the points of both curves, and the searches for lower electronic states (216 atoms): 9,911 s on 32 vCPUs (AMD EPYC 9755).", "r²SCAN relaxation of the perfect supercell, and band edges in the primitive cell, in our DFT code (216 atoms): 102 s on 32 vCPUs (AMD EPYC 9755)."]}